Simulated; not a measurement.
{"formula": "Mg5PtAg4", "space_group": "P4/mmm", "property": "relaxed structure and formation energy", "method": {"name": "r²SCAN", "program": "dft", "known_error": "On alloys and other crystals with few anions or none in our tests, it missed measured formation enthalpies by 0.05 eV per atom and volumes by 1.5% on average. Its competing phases and elements may have used any of our builds. Put on one zero, their energies agreed within 0.13 meV per atom in nine of ten, but about one magnetic run in fifty ended in another state."}, "notes": ["A learned potential took the relaxation's first steps, and DFT finished it. No distortion of lower symmetry was looked for, except any that an order of spins or orbitals brings, so the crystal may be unstable against one.", "The values with spin–orbit coupling rest on a further run, with no atom moved. All the others leave it out.", "The hull is built from a list of measured and predicted phases of these elements, in the same method. Most of those were relaxed by a learned potential and then loosely by DFT, which in a few left the potential's cell as it was.", "In our tests the cohesive energies of 22 transition metals missed by 0.4 eV per atom on average, and a compound carries its elements' errors in proportion.", "The states at the Fermi level are averaged over about 0.1 eV.", "A label such as Mg1 counts that element's sites, in the structure's order.", "The formation energy is relative to hcp Mg, fcc Pt and fcc Ag.", "Our list of phases has no other structure of this formula, so none was compared."], "structure": {"cell": {"a": 3.233, "c": 16.757}, "sites": [["Mg", "1a", 0, 0, 0], ["Mg", "2g", 0, 0, 0.2048], ["Mg", "2g", 0, 0, 0.4109], ["Pt", "1d", 0.5, 0.5, 0.5], ["Ag", "2h", 0.5, 0.5, 0.1019], ["Ag", "2h", 0.5, 0.5, 0.3073]], "relaxed_in": "r²SCAN", "before_relaxation": {"source": "a calculated one from the Alexandria database", "space_group": "P4/mmm", "cell": {"a": 3.303, "c": 16.493}, "sites": [["Mg", "1a", 0, 0, 0], ["Mg", "2g", 0, 0, 0.2037], ["Mg", "2g", 0, 0, 0.4104], ["Pt", "1d", 0.5, 0.5, 0.5], ["Ag", "2h", 0.5, 0.5, 0.1016], ["Ag", "2h", 0.5, 0.5, 0.3062]]}}, "values": {"formation_energy_eV_per_atom": -0.348, "energy_above_hull_meV_per_atom": 12, "cohesive_energy_eV_per_atom": 2.92, "band_gap_eV": 0.0, "states_at_fermi_level_per_eV_per_atom": 0.3, "unenhanced_sommerfeld_coefficient_mJ_per_K2_per_mol_of_atoms": 0.7, "density_g_per_cm3": 7.09, "volume_Å3_per_atom": 17.51, "magnetic_order": "none", "formation_energy_with_spin_orbit_eV_per_atom": -0.34, "band_gap_with_spin_orbit_eV": 0.0, "states_at_fermi_level_with_spin_orbit_per_eV_per_atom": 0.3, "dimensions_of_bonding": 3, "is_polar": false, "nearest_neighbours_Å": {"Mg–Pt": 2.73, "Mg–Ag": 2.85}, "neighbours": {"Mg1": "8 Ag at 2.85 Å and 4 Mg at 3.23 Å", "Mg2": "8 Ag at 2.86 Å and 4 Mg at 3.23 Å", "Mg3": "4 Pt at 2.73 Å, 4 Ag at 2.87 Å and 5 Mg (1 at 2.99 and 4 at 3.23 Å)", "Pt": "8 Mg at 2.73 Å, 2 Ag at 3.23 Å and 4 Pt at 3.23 Å", "Ag1": "8 Mg (4 at 2.85 and 4 at 2.86 Å) and 4 Ag at 3.23 Å", "Ag2": "8 Mg (4 at 2.86 and 4 at 2.87 Å), 1 Pt at 3.23 Å and 4 Ag at 3.23 Å"}, "lowest_mixture_of_other_formulas": [{"formula": "MgAg", "space_group": "Pm-3m", "share_of_atoms": 0.6, "formation_energy_eV_per_atom": -0.211, "structure_is_from": "the Materials Project"}, {"formula": "Mg2PtAg", "space_group": "Fm-3m", "share_of_atoms": 0.4, "formation_energy_eV_per_atom": -0.583, "structure_is_from": "the Materials Project"}], "energy_above_that_mixture_meV_per_atom": 12}, "notes_on_the_results": {"notes": ["The relaxed crystal is itself among the listed phases, one from Alexandria.", "No lower state came from starting with parallel spins."]}, "run_times": {"relaxation_and_ground_state": ["The learned potential PET-MAD, first guess at the structure, which DFT may not use (10 atoms): 22 s on 4 vCPUs (AMD EPYC).", "r²SCAN single point, 5 runs (10 atoms): from 10 s (50 k-points, spin-polarised) to 20 s (484 k-points) on 4 vCPUs (AMD EPYC), summing to 77 s.", "r²SCAN relaxation, 2 runs (10 atoms): 9 s (256 k-points, 4 steps) and 15 s (484 k-points, 6 steps) on 16 vCPUs (AMD EPYC).", "r²SCAN single point with band energies (10 atoms, 288 k-points, bands at 141 k-points): 11 s on 16 vCPUs (AMD EPYC).", "r²SCAN single point with density of states (10 atoms, 98 k-points, 784-point k-mesh for the density of states): 18 s on 4 vCPUs (AMD EPYC).", "r²SCAN+SOC single point with density of states (10 atoms, 98 k-points, 784-point k-mesh for the density of states): 22 s on 16 vCPUs (AMD EPYC).", "Together these used 23 vCPU-minutes."]}}